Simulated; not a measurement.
{"material": "amorphous SiO₂/largely crystalline HfO₂ with an oxide layer of 75% Po and 25% La", "family": "dipole layers between amorphous silica and largely crystalline hafnia", "design": {"dopant": "La", "codopant": "Po", "share": 75}, "added_cations_1e14_per_cm2": {"La": 1.81, "Po": 5.44}, "method": "Learned potentials made this structure. NEP89 quenched the two films, and PET-MAD relaxed them, and then, with every mass set to 25 u, melted the middle of the stack at 5000 K, held it at 3200 K for 4.5 ps, cooled it to 1400 K in 9 ps and then to 100 K, and relaxed it. r²SCAN at 500 eV (PAW, Γ point, dipole correction) then relaxed it for up to 12 steps, towards 0.12 eV/Å. Atoms tagged 0 stayed where the potentials put them, and those tagged 2 moved as one body. The undoped stacks' and crystalline oxides' values were calculated beforehand in the DFT code, with the same PAW files. A threshold shift is the vacuum step of a blank, which is the same stack with a layer of HfO₂, less this stack's.", "check_against_measurements": "This method missed its check: for six elements, differences between mean shifts were 0.32 V off, where 0.25 was allowed and predicting no change gives 0.44. That supports a large change's direction, and not its size. The other quantities are unchecked. No measured shift was compared for Po.", "limits": "There is no silicon channel, gate metal or fixed charge, and the layer was put at the interface by hand. The potentials have no explicit long-range electrostatics. PET-MAD's energies favour large dipoles more than r²SCAN's do, so it probably exaggerates differences between layers. The slab's free faces can set its gap. The melt's height is fixed by an assumed volume for each oxide, which the added thickness mostly repeats.", "note": "This is one small glass. Its step scatters from glass to glass by 0.6 to 1.2 V, depending on the layer, so only the mean of many is a prediction. A state's shares are as the DFT code divides it among the atoms, and another division would give other shares.", "zero_of_the_shifts": "The blank only adds HfO₂ to HfO₂, which should shift nothing, yet its vacuum step lies 0.26 ± 0.05 V from that of the stack with no layer, for an unknown cause. So the zero of these shifts is unsure by about that much, and those from the blank were mostly more negative than the measured ones.", "threshold_shift_of_all_cells_V": {"mean": -0.697, "standard_error": 0.066, "cells": 127, "mean_from_the_stack_with_no_layer": -0.438}, "r2SCAN": {"vacuum_step_hafnia_less_silica_eV": 0.683, "slab_gap_eV": 1.4, "highest_filled_state_shares": {"O": 0.96, "Si": 0.0, "Hf": 0.03, "Po": 0.01, "La": 0.0}, "lowest_empty_state_shares": {"O": 0.48, "Si": 0.03, "Hf": 0.0, "Po": 0.49, "La": 0.0}, "threshold_shift_V": -1.457, "largest_force_left_eV_per_angstrom": 0.076, "dopants": {"La": {"effective_coordination_number": 5.74, "oxygen_bond_angstrom": 2.483, "share_of_its_oxygens_on_Si": 0.45, "share_of_its_oxygens_on_Hf": 0.36}, "Po": {"effective_coordination_number": 4.16, "oxygen_bond_angstrom": 2.127, "share_of_its_oxygens_on_Si": 0.56, "share_of_its_oxygens_on_Hf": 0.32}}, "Si_O_Si_bridges": 38, "oxygens_on_one_Si": 20, "O_O_bonds": 0}, "structure_from_the_learned_potentials": {"cell_angstrom": [10.5, 10.5, 30.0], "elements": "O O O O O O Si O O O O Si O Si O O O O O O Si Si O O O Si O O Si Si O O Si O O O Si Si O O O Si O Si O Si O O O O O Si Si Si O O Si Si O Si O Si O Si O O O Si O O O Si O O O Hf O O O Hf Hf Hf O O O Hf Hf O O O O O O O O O O O Hf O O Hf O Hf O Hf O O Hf Hf O O Hf O O Hf Hf Hf O O O O O Hf Hf Hf O O O O O O Hf O O O Hf Hf O O Hf Hf O O Po O Po O O O O Po O O O Po Po La O O La O O O Po O O", "tags": "10001101011011010100010001101011110100110100101110011000110110110010001012112222121121221212222111111221211221212112211222212111121221121112221211111111111111111111111", "positions_angstrom": [[0.815, 5.793, 14.129], [0.661, 9.747, 8.413], [6.392, 0.08, 6.148], [7.056, 6.276, 8.038], [9.104, 1.206, 12.275], [6.482, 4.921, 10.044], [3.548, 4.322, 8.66], [8.889, 1.935, 14.87], [1.014, 5.761, 5.79], [1.981, 9.074, 10.643], [6.165, 0.422, 10.851], [2.032, 4.522, 6.089], [0.81, 8.168, 15.424], [6.96, 9.664, 10.161], [0.21, 8.219, 6.295], [8.753, 2.036, 9.716], [8.786, 9.761, 7.138], [3.484, 5.217, 10.014], [6.623, 9.384, 8.562], [3.448, 2.837, 9.307], [7.683, 5.137, 8.968], [5.94, 1.374, 12.161], [4.848, 4.446, 7.69], [6.923, 8.059, 6.212], [3.56, 4.6, 5.437], [10.495, 5.76, 9.688], [2.804, 1.408, 14.543], [0.083, 6.417, 8.201], [1.531, 10.246, 9.668], [8.781, 2.547, 8.162], [6.507, 8.321, 10.956], [0.183, 5.395, 16.742], [1.785, 7.769, 11.507], [3.267, 7.129, 11.815], [0.452, 0.403, 6.034], [6.635, 4.662, 14.23], [10.4, 6.648, 6.591], [6.131, 1.59, 6.715], [0.67, 4.326, 10.099], [9.207, 7.36, 14.004], [1.228, 3.154, 5.64], [1.287, 5.209, 15.626], [7.602, 1.926, 7.274], [0.953, 1.858, 6.601], [0.794, 6.762, 10.698], [5.069, 4.354, 6.084], [8.883, 5.71, 9.973], [6.428, 2.865, 11.779], [1.953, 2.492, 12.14], [2.431, 1.623, 7.21], [10.278, 2.245, 7.655], [8.438, 0.885, 13.757], [9.374, 0.87, 10.707], [3.51, 1.493, 8.402], [5.62, 2.829, 5.763], [5.017, 1.381, 7.869], [8.284, 8.411, 14.873], [5.697, 3.499, 16.933], [8.871, 6.285, 6.105], [3.222, 2.295, 13.238], [0.476, 0.723, 10.435], [7.275, 6.494, 6.446], [4.373, 1.372, 12.538], [0.328, 7.379, 14.132], [2.263, 4.556, 7.701], [8.531, 4.134, 8.03], [8.554, 9.998, 10.329], [10.399, 9.663, 6.967], [6.222, 5.468, 5.691], [3.064, 0.186, 9.212], [1.024, 8.1, 12.863], [7.186, 9.444, 7.027], [5.721, 0.846, 19.114], [4.002, 10.279, 24.551], [3.622, 7.224, 18.464], [9.118, 7.889, 20.484], [9.238, 2.632, 22.549], [7.498, 7.839, 24.505], [7.504, 10.281, 24.554], [5.749, 3.88, 24.133], [5.794, 2.646, 20.395], [7.501, 1.221, 23.028], [3.586, 0.122, 17.29], [4.24, 9.085, 20.328], [4.0, 2.586, 24.5], [7.616, 0.033, 19.191], [4.004, 6.466, 23.027], [9.251, 0.102, 22.74], [1.192, 7.238, 18.524], [3.999, 5.029, 24.559], [1.91, 9.667, 19.543], [2.244, 2.626, 22.548], [0.504, 5.026, 24.563], [9.246, 7.88, 22.548], [5.753, 0.103, 22.736], [7.526, 1.372, 20.883], [7.373, 3.855, 20.376], [7.391, 9.152, 20.661], [2.217, 3.173, 20.486], [7.551, 6.71, 21.025], [1.649, 3.671, 15.355], [5.754, 9.131, 24.126], [5.747, 2.629, 22.545], [4.272, 5.277, 18.968], [7.499, 5.03, 24.563], [9.129, 2.997, 20.353], [9.087, 1.47, 18.916], [0.494, 2.584, 24.504], [9.248, 3.88, 24.138], [5.852, 7.798, 20.377], [5.753, 5.35, 22.743], [4.104, 3.99, 20.607], [7.501, 6.469, 23.033], [2.256, 4.637, 18.892], [7.303, 3.473, 16.847], [2.255, 9.128, 24.126], [0.505, 6.463, 23.031], [3.764, 0.249, 19.357], [3.653, 3.892, 13.264], [2.26, 7.875, 22.541], [7.494, 2.587, 24.506], [4.008, 7.836, 24.499], [9.253, 5.354, 22.751], [2.398, 7.771, 20.158], [4.001, 1.217, 23.026], [0.283, 5.388, 18.779], [0.372, 4.152, 20.574], [2.275, 1.773, 19.02], [6.638, 8.643, 18.305], [0.51, 7.834, 24.498], [3.944, 1.488, 20.95], [2.253, 5.348, 22.741], [9.252, 9.132, 24.131], [5.623, 6.011, 12.257], [5.039, 5.001, 16.727], [0.502, 10.275, 24.556], [8.853, 2.235, 16.912], [0.48, 0.544, 19.083], [4.014, 6.57, 20.841], [2.249, 0.1, 22.737], [0.5, 1.216, 23.03], [2.25, 3.879, 24.133], [0.485, 6.927, 20.85], [5.754, 7.878, 22.541], [2.473, 2.074, 16.504], [9.572, 3.748, 18.408], [5.064, 6.822, 10.515], [0.444, 1.525, 20.841], [2.617, 6.133, 15.985], [7.612, 0.638, 17.108], [4.225, 8.306, 15.71], [2.071, 4.503, 11.779], [6.05, 6.241, 19.057], [6.703, 8.07, 14.836], [9.59, 9.545, 19.386], [7.25, 4.623, 12.383], [7.448, 6.925, 17.468], [5.59, 10.349, 16.078], [8.989, 6.67, 18.802], [4.986, 2.29, 16.119], [4.869, 6.277, 14.733], [8.687, 8.312, 16.456], [6.782, 0.882, 13.479], [0.49, 1.318, 17.085], [2.437, 8.083, 16.824], [8.676, 9.87, 14.259], [5.22, 3.401, 18.521]]}, "structure_after_r2SCAN": {"cell_angstrom": [10.5, 10.5, 30.0], "elements": "O O O O O O Si O O O O Si O Si O O O O O O Si Si O O O Si O O Si Si O O Si O O O Si Si O O O Si O Si O Si O O O O O Si Si Si O O Si Si O Si O Si O Si O O O Si O O O Si O O O Hf O O O Hf Hf Hf O O O Hf Hf O O O O O O O O O O O Hf O O Hf O Hf O Hf O O Hf Hf O O Hf O O Hf Hf Hf O O O O O Hf Hf Hf O O O O O O Hf O O O Hf Hf O O Hf Hf O O Po O Po O O O O Po O O O Po Po La O O La O O O Po O O", "tags": "10001101011011010100010001101011110100110100101110011000110110110010001012112222121121221212222111111221211221212112211222212111121221121112221211111111111111111111111", "positions_angstrom": [[0.648, 5.667, 13.788], [0.661, 9.747, 8.413], [6.392, 0.08, 6.148], [7.056, 6.276, 8.038], [9.037, 1.162, 12.179], [6.472, 4.894, 10.008], [3.548, 4.322, 8.66], [8.837, 1.921, 14.657], [1.014, 5.761, 5.79], [2.055, 8.967, 10.539], [6.21, 0.408, 10.784], [2.032, 4.522, 6.089], [0.544, 7.937, 15.259], [6.981, 9.621, 10.149], [0.21, 8.219, 6.295], [8.764, 1.984, 9.684], [8.786, 9.761, 7.138], [3.482, 5.224, 9.989], [6.623, 9.384, 8.562], [3.448, 2.837, 9.307], [7.683, 5.137, 8.968], [5.92, 1.342, 12.092], [4.848, 4.446, 7.69], [6.923, 8.059, 6.212], [3.56, 4.6, 5.437], [10.492, 5.728, 9.676], [2.679, 1.239, 14.316], [0.083, 6.417, 8.201], [1.554, 10.198, 9.67], [8.781, 2.547, 8.162], [6.51, 8.272, 10.911], [0.051, 5.188, 16.409], [1.83, 7.71, 11.471], [3.298, 7.068, 11.828], [0.452, 0.403, 6.034], [6.659, 4.668, 14.245], [10.4, 6.648, 6.591], [6.131, 1.59, 6.715], [0.611, 4.272, 10.059], [9.04, 7.264, 13.629], [1.228, 3.154, 5.64], [1.172, 5.064, 15.301], [7.602, 1.926, 7.274], [0.953, 1.858, 6.601], [0.857, 6.676, 10.672], [5.069, 4.354, 6.084], [8.879, 5.72, 9.97], [6.422, 2.853, 11.808], [1.902, 2.419, 11.987], [2.431, 1.623, 7.21], [10.278, 2.245, 7.655], [8.383, 0.789, 13.641], [9.375, 0.797, 10.651], [3.51, 1.493, 8.402], [5.62, 2.829, 5.763], [5.017, 1.381, 7.869], [8.141, 8.298, 14.582], [5.514, 3.365, 16.644], [8.871, 6.285, 6.105], [3.162, 2.184, 13.093], [0.486, 0.635, 10.458], [7.275, 6.494, 6.446], [4.338, 1.306, 12.373], [0.153, 7.271, 13.888], [2.263, 4.556, 7.701], [8.531, 4.134, 8.03], [8.583, 9.915, 10.265], [10.399, 9.663, 6.967], [6.222, 5.468, 5.691], [3.064, 0.186, 9.212], [0.978, 8.097, 12.753], [7.186, 9.444, 7.027], [5.556, 0.656, 18.742], [3.841, 10.11, 24.221], [3.452, 7.091, 18.139], [8.956, 7.728, 20.173], [9.077, 2.463, 22.22], [7.337, 7.67, 24.176], [7.343, 10.112, 24.224], [5.588, 3.711, 23.804], [5.642, 2.491, 20.076], [7.34, 1.052, 22.699], [3.367, 0.043, 16.958], [4.07, 8.923, 20.023], [3.838, 2.417, 24.171], [7.473, -0.126, 18.866], [3.843, 6.297, 22.698], [9.09, -0.067, 22.41], [1.045, 7.059, 18.196], [3.837, 4.86, 24.229], [1.766, 9.486, 19.154], [2.083, 2.457, 22.218], [0.343, 4.857, 24.233], [9.085, 7.711, 22.218], [5.592, -0.066, 22.406], [7.354, 1.206, 20.543], [7.217, 3.683, 20.025], [7.229, 8.983, 20.309], [2.069, 3.001, 20.18], [7.394, 6.55, 20.683], [1.615, 3.562, 14.994], [5.592, 8.962, 23.796], [5.586, 2.46, 22.216], [4.09, 5.126, 18.667], [7.338, 4.862, 24.233], [8.972, 2.829, 20.071], [8.949, 1.314, 18.629], [0.333, 2.415, 24.174], [9.087, 3.712, 23.808], [5.691, 7.632, 20.071], [5.592, 5.181, 22.414], [3.938, 3.838, 20.302], [7.34, 6.3, 22.704], [2.104, 4.44, 18.522], [7.12, 3.316, 16.61], [2.094, 8.959, 23.796], [0.344, 6.294, 22.701], [3.622, 0.09, 19.055], [3.634, 3.79, 13.094], [2.099, 7.706, 22.212], [7.332, 2.418, 24.176], [3.847, 7.668, 24.169], [9.091, 5.184, 22.421], [2.232, 7.621, 19.874], [3.84, 1.048, 22.696], [0.15, 5.213, 18.465], [0.231, 3.988, 20.246], [2.127, 1.618, 18.69], [6.479, 8.467, 17.946], [0.348, 7.665, 24.168], [3.782, 1.329, 20.61], [2.092, 5.179, 22.411], [9.091, 8.963, 23.801], [5.678, 5.924, 12.21], [4.877, 4.879, 16.453], [0.341, 10.106, 24.227], [8.713, 2.142, 16.689], [0.326, 0.368, 18.758], [3.836, 6.409, 20.501], [2.088, -0.069, 22.407], [0.339, 1.047, 22.701], [2.089, 3.71, 23.804], [0.329, 6.765, 20.517], [5.593, 7.709, 22.212], [2.357, 1.916, 16.282], [9.415, 3.597, 18.102], [5.124, 6.741, 10.511], [0.308, 1.346, 20.512], [2.462, 6.045, 15.626], [7.494, 0.488, 16.792], [4.06, 8.231, 15.468], [2.021, 4.414, 11.75], [5.88, 6.068, 18.744], [6.549, 8.073, 14.467], [9.437, 9.377, 19.056], [7.287, 4.561, 12.447], [7.297, 6.727, 17.2], [5.453, 10.206, 15.809], [8.849, 6.503, 18.484], [4.791, 2.193, 15.788], [4.714, 6.27, 14.543], [8.518, 8.055, 16.137], [6.72, 0.779, 13.405], [0.369, 1.143, 16.778], [2.234, 7.957, 16.594], [8.663, 9.771, 14.08], [5.001, 3.223, 18.21]]}, "run_times": ["melt and quench of 2 cells with the learned potential PET-MAD, 64 runs (167 atoms): 2,121 to 5,614 s each on 4 vCPUs (AMD EPYC, Intel Xeon).", "r²SCAN relaxation, 128 runs (167 atoms): 525 to 2,650 s each on 16 vCPUs (AMD EPYC, Intel Xeon).", "HSE06 single point, 4 runs (167 atoms): 605 to 1,013 s each on 16 vCPUs (AMD EPYC)."]}